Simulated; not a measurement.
{"formula": "In3ZrCl7", "space_group": "Cm", "property": "orbital make-up of the electronic states", "method": {"name": "r²SCAN+rVV10, with Löwdin's projections of the states", "program": "our DFT code", "known_error": "In our tests on 61 crystals, our DFT code and VASP agreed within 0.05 eV on a centre and 1 point on a share nine times in ten, but another choice of orbitals often changes a share by 10 to 60% of itself, and typically moves a centre by 0.1 eV, or by 0.3 for an early metal's d and 0.7 for a metal's p."}, "notes": ["Our DFT code projects the states on free atoms' orbitals, made orthogonal by Löwdin's method, and our own script averages over energy, so counts and shares are approximate.", "A shell's centre is the mean energy of the middle 80% of its filled states, over all its element's atoms, and its marks are the means around their 10% and 90% points. Its count includes its share of the bonds, so a formally empty shell has one too.", "Energies are from the valence-band top, and states are counted down to −17 eV. A shell may have gaps between its marks, so its centre is a mean and needn't be a level. Weight in a distant band can pull a mark far out, and the centre too.", "The shares of the highest filled and the lowest empty state are means over any states that are degenerate with them. Those within 0.3 eV can differ, since a flatter band nearby can outweigh that state.", "The rest of the states lies in shells that aren't named, such as most elements' outer s, or in no orbital, as between the atoms. Most metals' empty p shells aren't projected on, so their neighbours' counts and shares take in part of that weight.", "These states are calculated without spin–orbit coupling, which would split In 5p.", "The remaining notes are on the crystal's structure and ground state.", "The gap of a halide in r²SCAN+rVV10 is typically 25 to 35% too narrow, by our tests."], "values": {"filled_shells": {"In 5s": {"electrons_per_atom": 1.9, "centre_eV": -2.37, "lower_mark_eV": -5.2, "upper_mark_eV": -0.4}, "In 5p": {"electrons_per_atom": 0.8, "centre_eV": null, "lower_mark_eV": null, "upper_mark_eV": -1.5}, "Zr 4d": {"electrons_per_atom": 2.4, "centre_eV": null, "lower_mark_eV": null, "upper_mark_eV": -2.2}, "Cl 3p": {"electrons_per_atom": 5.4, "centre_eV": -3.3, "lower_mark_eV": -4.8, "upper_mark_eV": -2.0}}, "shares_within_0.3_eV_of_the_valence_band_top_percent": {"In 5s": 60, "Cl 3p": 32, "In 5p": 4, "Zr 4d": 2, "the rest": 1}, "shares_within_0.3_eV_of_the_conduction_band_bottom_percent": {"Zr 4d": 75, "Cl 3p": 12, "In 5p": 9, "the rest": 3}, "shares_of_the_highest_filled_state_percent": {"In 5s": 62, "Cl 3p": 34, "In 5p": 3, "the rest": 1}, "shares_of_the_lowest_empty_state_percent": {"Zr 4d": 75, "In 5p": 14, "Cl 3p": 8, "the rest": 3}}, "structure": {"cell": {"a": 10.881, "b": 8.954, "c": 8.352, "beta": 124.18}, "sites": [["In", "2a", 0, 0, 0], ["In", "4b", -0.0003, 0.2936, 0.4436], ["Zr", "2a", 0.4941, 0, 0.9472], ["Cl", "2a", 0.0055, 0, 0.3554], ["Cl", "2a", 0.3128, 0, 0.0363], ["Cl", "2a", 0.6748, 0, 0.859], ["Cl", "4b", 0.1426, 0.3076, 0.204], ["Cl", "4b", 0.3573, 0.2025, 0.7122]], "relaxed_in": "r²SCAN+rVV10", "starting_structure": "a calculated one from the Alexandria database"}, "ground_state": {"method": "r²SCAN+rVV10", "program": "our DFT code", "energy_above_hull_meV_per_atom": 43, "magnetic_order": "none"}, "notes_on_the_results": {"notes": ["Part of In 5p lies far down, among the s bands, which pull its lower mark down to −15.5 eV, and can pull its centre too, which comes out at −5.55 eV, so neither is given as a value.", "Part of Zr 4d lies far down, among the s bands, which pull its lower mark down to −13.3 eV, and can pull its centre too, which comes out at −4.89 eV, so neither is given as a value."]}, "run_times": {"this_property": ["Our DFT code, r²SCAN+rVV10 single point with density of states (11 atoms, 4×4×4 k-mesh, 9×9×9 k-mesh for the density of states): 87 s on 16 vCPUs (Intel Xeon)."]}}